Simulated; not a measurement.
{"formula": "Cu6ZnFe2Sn3S12", "space_group": "I-4", "property": "effective masses", "method": {"name": "r²SCAN without spin–orbit coupling or phonons, as the bare bands' conductivity masses, averaged over each edge's carriers at 300 K", "program": "The DFT code and BoltzTraP2 26.3.1", "known_error": "We have no test on magnets or on bands as narrow as its holes', whose masses depend strongly on the functional, and whose real carriers often hop as small polarons."}, "notes": ["A carrier's mass is the harmonic mean over directions.", "The distance to the next band is the least at one k-point, among the states within 0.1 eV of the edge.", "The masses are averaged over magnetic domains.", "The moments are held in their order, which a real crystal may have lost at 300 K. Another order, even of nearly the same energy, can halve or double a heavy mass.", "The calculated cell is nearly 12 copies of a smaller one. That folds the bands, so the next band can be the same one, brought from another wavevector.", "The remaining notes are on the crystal's structure and ground state.", "r²SCAN can choose the wrong magnetic order, or give one to a crystal that really has none."], "caution": "Some of these results are doubtful; see the notes after them.", "structure": {"cell": {"a": 5.389, "c": 32.693}, "sites": [["Cu", "2a", 0, 0, 0], ["Cu", "2c", 0, 0.5, 0.25], ["Cu", "4e", 0, 0, 0.3335], ["Cu", "4f", 0, 0.5, 0.5833], ["Zn", "2b", 0, 0, 0.5], ["Fe", "4e", 0, 0, 0.1667], ["Sn", "2d", 0, 0.5, 0.75], ["Sn", "4f", 0, 0.5, 0.0833], ["S", "8g", 0.2346, 0.2586, 0.9598], ["S", "8g", 0.2389, 0.7366, 0.2067], ["S", "8g", 0.2388, 0.7379, 0.8734]], "relaxed_in": "r²SCAN", "starting_structure": "a calculated one from the Materials Project"}, "values": {"electron_mass_mₑ": 0.36, "electron_masses_by_direction_mₑ": {"in the ab plane": 0.48, "along c": 0.24}, "electron_density_of_states_mass_mₑ": 0.32, "effective_density_of_conduction_states_at_300_K_per_cm3": 4.5e+18, "distance_to_the_next_conduction_band_of_its_spin_eV": 0.24, "hole_mass_mₑ": 5.2, "hole_masses_by_direction_mₑ": {"in the ab plane": 3.8, "along c": 20}, "hole_density_of_states_mass_mₑ": 3.9, "effective_density_of_valence_states_at_300_K_per_cm3": 1.9e+20, "distance_to_the_next_valence_band_of_its_spin_eV": 0.0}, "ground_state": {"method": "r²SCAN", "program": "dft", "energy_above_hull_meV_per_atom": 17, "magnetic_order": "antiferromagnetic"}, "notes_on_the_results": {"notes": ["The gap of these bands, 0.40 eV, is well under HSE06's, 1.39, but HSE06 can overstate the gaps of such compounds, so either may be the nearer.", "The real crystal may be a metal, without these band edges.", "The remaining notes are on the crystal's structure and ground state.", "Without a U, the gap in r²SCAN of a compound with moments on an open d shell can be several times too narrow."]}, "run_times": {"this_property": ["r²SCAN single point with band energies, 14 runs (96 atoms, 50 k-points, spin-polarised): from 15 min (bands at 19 k-points) to 40 min (bands at 80 k-points) on 16 vCPUs (AMD EPYC), summing to 6.3 h.", "BoltzTraP2, band interpolation and Boltzmann transport (96 atoms, 36 bands, 346 irreducible k-points): 23 s on 4 vCPUs (AMD EPYC).", "Together these used 101 vCPU-hours."]}}